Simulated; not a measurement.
{"formula": "Sn2O(CN2)", "space_group": "Pccn", "property": "Seebeck coefficient against doping and temperature", "of": {"carriers": "holes"}, "method": {"name": "Boltzmann equation at a constant relaxation time, on HSE06's bands with spin–orbit coupling, as our own script fitted them to its levels and r²SCAN's", "program": "The DFT code and BoltzTraP2 26.3.1", "known_error": "In our only tests with gaps over 1 eV in r²SCAN, on three oxides and TiCoSb, whose gaps reach 2.2 eV, it fell short of all 14 measured coefficients, typically by a third. Our checks add no k-points between the lines that a note describes, so a value can occasionally be off by several times what they show, above all where many bands cross near an edge, as in a supercell."}, "notes": ["Each mass is that of one parabolic band with as many holes and the same conductivity or Seebeck coefficient.", "The values without an axis are for grains of all orientations side by side.", "While one sign of carrier conducts, the coefficient depends on how the relaxation time changes with energy, and not on its length. The second set of values has scattering in proportion to the density of states, which in doped crystals missed measurements by more, nearly always falling short, and sometimes had the wrong sign.", "The highest power factor is sought among the dopings of 10¹⁷ to 10²¹ per cm³ that give the coefficient the carriers' own sign, and leave the Fermi level within 0.5 eV of the gap.", "Doping only moves the Fermi level in the static crystal's bands, which is crude at 10²¹ per cm³. Phonon drag and polarons are left out, and whether the crystal can be so doped or so heated isn't calculated.", "The remaining notes are on the crystal's structure and ground state.", "The gap in r²SCAN is typically 20 to 30% too narrow, by our tests."], "structure": {"cell": {"a": 5.46, "b": 13.506, "c": 5.561}, "sites": [["Sn", "8e", 0.0476, 0.1505, 0.4651], ["C", "4a", 0, 0, 0], ["O", "4c", 0.25, 0.25, 0.2504], ["N", "8e", 0.1231, 0.0665, 0.0874]], "relaxed_in": "r²SCAN", "starting_structure": "a calculated one from the Materials Cloud three-dimensional crystals database, as copied in the data set Massive Atomic Diversity"}, "values": {"net_doping_per_cm3": [1e+18, 1e+19, 1e+20, 1e+21], "seebeck_coefficient_microvolt_per_K": {"300 K": [433, 240, 85, 22], "600 K": [526, 329, 150, 45], "900 K": [582, 385, 198, 67]}, "seebeck_coefficient_with_scattering_by_density_of_states_microvolt_per_K": {"300 K": [386, 195, 53, 3], "600 K": [472, 277, 102, 8], "900 K": [523, 326, 142, 15]}, "seebeck_coefficient_by_axis_microvolt_per_K": {"a": {"300 K": [433, 240, 85, 24], "600 K": [525, 329, 149, 49], "900 K": [582, 384, 198, 74]}, "b": {"300 K": [432, 240, 85, 19], "600 K": [524, 328, 149, 39], "900 K": [580, 382, 195, 58]}, "c": {"300 K": [435, 242, 87, 25], "600 K": [529, 333, 154, 50], "900 K": [587, 390, 203, 73]}}, "conductivity_over_relaxation_time_1e18_per_ohm_m_s": {"300 K": [0.045, 0.45, 4.2, 30], "600 K": [0.042, 0.42, 4.0, 29], "900 K": [0.039, 0.39, 3.8, 28]}, "conductivity_over_relaxation_time_by_axis_1e18_per_ohm_m_s": {"a": {"300 K": [0.046, 0.46, 4.3, 30], "600 K": [0.043, 0.43, 4.1, 29], "900 K": [0.04, 0.4, 3.8, 29]}, "b": {"300 K": [0.062, 0.61, 5.6, 38], "600 K": [0.057, 0.57, 5.4, 37], "900 K": [0.053, 0.53, 5.0, 35]}, "c": {"300 K": [0.028, 0.28, 2.6, 21], "600 K": [0.027, 0.27, 2.6, 20], "900 K": [0.025, 0.25, 2.5, 20]}}, "undoped_seebeck_coefficient_microvolt_per_K": {"900 K": -105}, "undoped_seebeck_coefficient_with_scattering_by_density_of_states_microvolt_per_K": {"900 K": 215}, "undoped_seebeck_coefficient_by_axis_microvolt_per_K": {"a": {"900 K": -158}, "b": {"900 K": -136}, "c": {"900 K": null}}, "undoped_conductivity_over_relaxation_time_1e18_per_ohm_m_s": {"900 K": 2.2e-05}, "undoped_conductivity_over_relaxation_time_by_axis_1e18_per_ohm_m_s": {"a": {"900 K": 2.3e-05}, "b": {"900 K": 3e-05}, "c": {"900 K": 1.2e-05}}, "undoped_carriers_of_each_sign_per_cm3": {"900 K": 260000000000000.0}, "fermi_level_below_the_valence_band_top_eV": {"300 K": [-0.07, 0.0, 0.11, 0.46], "600 K": [-0.19, -0.06, 0.09, 0.45], "900 K": [-0.33, -0.15, 0.06, 0.43]}, "conductivity_mass_in_electron_masses": {"300 K": [0.62, 0.63, 0.67, 0.95], "600 K": [0.67, 0.67, 0.71, 0.97], "900 K": [0.72, 0.72, 0.75, 1.0]}, "seebeck_mass_in_electron_masses": {"300 K": [0.63, 0.63, 0.64, 0.74], "600 K": [0.64, 0.64, 0.66, 0.76], "900 K": [0.66, 0.66, 0.68, 0.77]}, "highest_power_factor_over_relaxation_time_1e10_W_per_m_K2_s": {"300 K": 3.3, "600 K": 9.0, "900 K": 16}, "doping_at_that_power_factor_per_cm3": {"300 K": 4e+19, "600 K": 1e+20, "900 K": 2e+20}, "seebeck_coefficient_at_that_power_factor_microvolt_per_K": {"300 K": 130, "600 K": 135, "900 K": 137}, "gap_of_these_bands_eV": 1.99}, "ground_state": {"method": "r²SCAN", "program": "dft", "energy_above_hull_meV_per_atom": 78, "magnetic_order": "none"}, "notes_on_the_results": {"notes": ["The bands are r²SCAN's, corrected by a fit to HSE06's own levels at 36 k-points. Near the edges the fit misses a point that is left out of it by about 1 meV, on average.", "The bands have a gap of 1.99 eV, against a gap of 1.58 eV in r²SCAN with spin–orbit coupling.", "The sums count the calculated bands' states within 1.2 eV of the band edges, with BoltzTraP2's limit on the Fermi function's argument (fd._FD_XMAX) set to 60. For the second set, our script finds the mean squared velocity at each energy in bins of 0.005 meV, on up to eight randomly shifted k-meshes.", "BoltzTraP2 interpolated the bands from 830 k-points that symmetry leaves distinct, and misses further points near the edges by about 1 meV. The crystal's lattice planes lie up to 13.5 Å apart, so each k-point near a band edge was put on a line of 16 across the zone, at right angles to those planes. As a check, the sums were repeated with lines of half as many, and with a Fourier series that is smoother from one line to the next, each time with other random shifts. That changes the given tables of Seebeck coefficients and conductivities by 5% or less, with a coefficient's size taken as at least 86 μV/K and at most 500. Any that it changes by over 5%, or doesn't give, is null, as is an axis's coefficient wherever its conductivity is. So is any mass or power factor that rests on one, or itself changes by over 10%, or whose best doping isn't settled.", "The undoped values hang on the gap, and the coefficient above all on the assumption that electrons and holes have the same relaxation time. At 900 K the two sets disagree even in its sign, so the bands alone don't settle it. At 900 K they hold only for a perfect crystal, since a real one's defects can outnumber so few carriers. At 300 and 600 K so few carriers cross the gap that they aren't given."]}, "run_times": {"this_property": ["r²SCAN+SOC single point with band energies, 7 runs (24 atoms, 24 k-points): from 17 s (bands at 4 k-points) to 58 s (bands at 51 k-points) on 16 vCPUs (AMD EPYC), summing to 4.6 min.", "Gaussian-process model of a hybrid's correction to the bands, 3 runs: 1 s each on 4 vCPUs (AMD EPYC), summing to 3 s.", "HSE06+SOC single point with band energies, 4 runs (24 atoms, 12 k-points, light settings): from 51 s to 85 s (both of those: bands at 9 k-points) on 32 vCPUs (AMD EPYC), summing to 4.7 min.", "r²SCAN+SOC single point with band energies, 8 runs (24 atoms, 24 k-points): from 56 s to 3.3 min (both of those: bands at 79 k-points) on 16 vCPUs (Intel Xeon), summing to 14 min.", "BoltzTraP2, band interpolation and Boltzmann transport, 3 runs (24 atoms): from 9 s (6 bands, 440 irreducible k-points) to 18 s (7 bands, 830 irreducible k-points) on 4 vCPUs (AMD EPYC), summing to 42 s.", "Together these used 7.6 vCPU-hours."]}}